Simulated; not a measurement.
{"fragment": "Ni(CH3N(CH3)CH2CHN(CH3)CH3)Cl2", "formula": "NiC6H15N2Cl2", "face": "NiSi(010)", "about": "Part of a network of reactions for the thermal atomic layer deposition of NiSi on itself. The slab was cut from the crystal at rev-vdW-DF2's lattice (a = 5.156, b = 3.364, c = 5.600 Å), and is 6.7 Å thick, with its lowest 40% of atoms held and Ni and Si outermost. In rev-vdW-DF2 its surface energy is 16% above that of the lowest face that was tried, (111), at chemical potentials midway between those of the film's equilibria with its two neighbouring solids. In rev-vdW-DF2's tests of this slab with Cl, CO and an adatom, a finer k-mesh than the energies' moved an energy of adsorption by up to 0.01 eV (0.9%), a wider cell (where the site was the same) by 0.05 eV (3.9%), and more held layers by 0.03 eV (2.3%), where the percentages are of those energies' mean size. Large adsorbates in the wide cell also shift the top atoms sideways, by up to 0.5 Å, which those tests don't cover. ", "method": "Plane-wave PAW DFT. rev-vdW-DF2 made the structures and vibrations, from starts that learned potentials proposed, and r²SCAN+rVV10, optB88-vdW and RPBE are single points on those structures. optB88-vdW is close kin to rev-vdW-DF2, so their agreement shows little, and RPBE has no dispersion, so it binds large fragments too weakly. A star marks what is adsorbed. Each fragment is alone in its cell on a clean face, where a film that grows is crowded and rough. Energies are electronic, with no zero-point energy unless they say so. The slab is Ni60Si60, with its lowest 48 atoms held, in a cell of 1.73 nm² by 25 Å, with a dipole correction. Its k-mesh is 2×2 shifted for structures and 3×3 shifted for energies, which are extrapolated from a Gaussian smearing of 0.2 eV. Each energy had a search for lower electronic states. rev-vdW-DF2's also tested for a magnet, and the other methods have spin only where it found one. Free molecules and solids were relaxed in rev-vdW-DF2 too, in cells and meshes of their own, and each method has one cutoff for them and the slab. Atoms count as bonded within 1.22 times the sum of their covalent radii plus 0.1 Å, and hollows of different stacking aren't told apart. Wavenumbers are with the slab held still, so by the reduced mass the stretch of a bond to one of its atoms is too low, by up to about half where that atom is much the lighter.", "search": "The learned potential PET-MAD relaxed 112 starts, which were made by docking it at random sites. It then tried 96 changes to the lowest. Another learned potential relaxed 144 more starts. DFT relaxed 5 of the proposed structures.", "known_errors": ["Against 9 binding energies of H, O and small molecules on Ru, Rh and Ir, derived from measurements, the mean absolute error was 0.33 eV (29% of the mean size) in rev-vdW-DF2, 0.49 (43%) in r²SCAN+rVV10, 0.33 (29%) in optB88-vdW and 0.29 (25%) in RPBE. In rev-vdW-DF2, all of them were too strong. RPBE's error is mostly that of NH₃ and two alkanes, which it binds too weakly or not at all. In rev-vdW-DF2, 7 differences between them of over 0.2 eV (0.61 on average) were 25% off, and 100% had the right sign. So rev-vdW-DF2 missed our pass mark (0.2 eV and 25%, with differences under 50% off and 85% right in sign). Trends between faces are barely tested. No measured case had a halogen, a precursor or a large ligand, or was on Mo or a compound.", "In all 26 whole reactions that were checked against tabulated enthalpies (of metal halides, carbonyls and RuO₄), all four methods put the way from the gaseous precursor to the film too far uphill, by a mean 1.6 to 1.9 eV a molecule (47% to 57% of the mean size). Their spread doesn't show this error, and how it's shared among the steps is unknown.", "A random 75 early fragments were searched again, about three times as hard and from another seed. In rev-vdW-DF2 that found a state over 0.1 eV lower (3% of a mean formation energy) in 6 of them, by at most 0.8 eV. The larger ones among them had had about 50 to 65 starts on PET-MAD, where later ones have 112."], "first_starts_that_became_something_else_on_PET-MAD": {"Ni(CH3N(CH3)CH2CHN(CH3)CH3)Cl* + Cl*": 45, "Ni(CH3N(CH3)CH2CHN(CH3)CH3)* + 2 Cl*": 9}, "formation_energy_eV": {"reaction": "Ni(solid) + 6 CH4(g) + 2 NH3(g) + 2 HCl(g) → Ni(CH3N(CH3)CH2CHN(CH3)CH3)Cl2* + 8.5 H2(g)", "rev-vdW-DF2": 2.45, "r²SCAN+rVV10": 2.65, "optB88-vdW": 2.25, "RPBE": 6.6, "range": "4.35 eV, 125% of their mean size (0.40 eV without RPBE)", "signs": "agree"}, "in_rev-vdW-DF2": {"bonded": "Ni to 2 Ni and 1 Si; C to 1 Si; N to 1 Si; Cl to 1 Si (×2)", "bonds_to_the_slab_Å": {"Ni1–Si(s)": [2.33], "Ni1–Ni(s)": [2.38, 2.43], "C11–Si(s)": [1.96], "N16–Si(s)": [2.08], "Cl25–Si(s)": [2.27], "Cl26–Si(s)": [2.23]}, "own_bonds_Å": {"Ni1–N6": 2.21, "C2–N6": 1.49, "N6–C7": 1.48, "N6–C11": 1.53, "C11–C13": 1.53, "C13–N16": 1.52, "N16–C17": 1.5, "N16–C21": 1.48, "Ni1–Cl25": 2.47, "Ni1–Cl26": 2.37}, "bader_charge_e": -1.68, "bader_charges_e": {"Ni1": 0.28, "C2": 0.28, "N6": -0.9, "C7": 0.31, "C11": -0.33, "C13": 0.26, "N16": -1.1, "C17": 0.26, "C21": 0.27, "Cl25": -0.66, "Cl26": -0.7}, "work_function_eV": {"clean": 5.02, "with_it": 3.98}, "d_band_centre_of_the_bonded_atoms_when_clean_eV": -1.77, "largest_move_of_a_slab_atom_Å": 0.28, "poses_and_their_eV_above_it_on_the_structures_mesh": [["Ni to 1 Ni and 1 Si; N to 1 Si; C to 1 Si; Cl to 1 Ni; Cl to 1 Si", 0.0], ["Ni to 2 Ni and 1 Si; C to 1 Si; N to 1 Si; Cl to 1 Si (×2)", 0.0], ["Ni to 2 Ni and 1 Si; C to 1 Si; Cl to 1 Ni (×2)", 0.28]], "structure_Å": "Ni1 0.00 0.00 1.42; C2 2.46 0.83 2.93; H3 3.28 0.68 3.67; H4 2.90 1.21 1.99; H5 1.75 1.58 3.31; N6 1.76 -0.45 2.68; C7 1.27 -0.91 3.99; H8 0.61 -1.78 3.89; H9 0.67 -0.10 4.42; H10 2.09 -1.13 4.69; C11 2.77 -1.37 1.98; H12 3.76 -0.92 2.16; C13 2.99 -2.80 2.49; H14 4.01 -3.07 2.16; H15 2.98 -2.83 3.59; N16 2.13 -3.97 2.04; C17 2.66 -5.17 2.76; H18 2.55 -5.01 3.85; H19 3.71 -5.33 2.49; H20 2.08 -6.05 2.45; C21 0.72 -3.79 2.44; H22 0.15 -4.68 2.12; H23 0.29 -2.90 1.94; H24 0.65 -3.70 3.53; Cl25 -2.09 -0.89 2.37; Cl26 -0.74 2.18 1.98; Si(s) -1.79 -0.73 0.13; Ni(s) 0.28 -1.54 -0.37; Ni(s) 1.49 0.88 -0.29; Si(s) 2.45 -1.20 0.05; Si(s) 2.33 -4.48 0.03; Si(s) -1.66 2.61 -0.01"}, "doubts": ["Some of these results are doubtful; see the notes after them."], "notes_on_the_results": {"doubts": ["In DFT 1 of its 5 starts didn't stay whole, and the lowest of those became Ni(CH3N(CH3)CH2CHN(CH3)CH3)* + 2 Cl*, so this minimum may be a high and short-lived one, whose energy is no guide to how strongly the face binds it."]}, "run_times": ["a search for a fragment's poses with the learned potential PET-MAD (146 atoms): 1,971 s on 16 vCPUs (Intel Xeon).", "relaxations with a learned potential, and not DFT (146 atoms): 40 s on one shared H100.", "rev-vdW-DF2 relaxation of a slab, 6 runs (120 to 146 atoms): 128 to 1,289 s each on 16 vCPUs (AMD EPYC, Intel Xeon).", "rev-vdW-DF2 single point on a slab, with a search for lower electronic states, 2 runs (120 atoms): 95 to 746 s each on 16 vCPUs (Intel Xeon).", "r²SCAN+rVV10 single point on a slab, with a search for lower electronic states, 2 runs (120 to 146 atoms): 472 to 570 s each on 16 vCPUs (Intel Xeon).", "optB88-vdW single point on a slab, with a search for lower electronic states, 2 runs (120 to 146 atoms): 124 to 282 s each on 16 vCPUs (AMD EPYC, Intel Xeon).", "RPBE single point on a slab, with a search for lower electronic states, 2 runs (120 to 146 atoms): 99 to 119 s each on 16 vCPUs (AMD EPYC, Intel Xeon).", "rev-vdW-DF2 single point on a slab, with a search for lower electronic states, 2 runs (146 atoms): 275 to 314 s each on 32 vCPUs (AMD EPYC).", "a run of the DFT code that needed more memory (146 atoms): 349 s on 16 vCPUs (AMD EPYC).", "rev-vdW-DF2 force constants of an adsorbate by finite differences in the DFT code, 5 runs (146 atoms): 1,105 to 1,762 s each on 16 vCPUs (AMD EPYC, Intel Xeon)."]}